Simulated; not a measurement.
{"material": "amorphous SiO₂/largely crystalline HfO₂ with an oxide layer of 50% Ce and 50% In", "family": "dipole layers between amorphous silica and largely crystalline hafnia", "design": {"dopant": "Ce", "codopant": "In", "share": 50}, "added_cations_1e14_per_cm2": {"Ce": 3.63, "In": 3.63}, "method": "Learned potentials made this structure. NEP89 quenched the two films, and PET-MAD relaxed them, and then, with every mass set to 25 u, melted the middle of the stack at 5000 K, held it at 3200 K for 4.5 ps, cooled it to 1400 K in 9 ps and then to 100 K, and relaxed it. r²SCAN at 500 eV (PAW, Γ point, dipole correction) then relaxed it for up to 12 steps, towards 0.12 eV/Å. Atoms tagged 0 stayed where the potentials put them, and those tagged 2 moved as one body. The undoped stacks' and crystalline oxides' values were calculated beforehand in the DFT code, with the same PAW files. A threshold shift is the vacuum step of a blank, which is the same stack with a layer of HfO₂, less this stack's.", "check_against_measurements": "This method missed its check: for six elements, differences between mean shifts were 0.32 V off, where 0.25 was allowed and predicting no change gives 0.44. That supports a large change's direction, and not its size. The other quantities are unchecked. No measured shift was compared for Ce. No measured shift was compared for In.", "limits": "There is no silicon channel, gate metal or fixed charge, and the layer was put at the interface by hand. The potentials have no explicit long-range electrostatics. PET-MAD's energies favour large dipoles more than r²SCAN's do, so it probably exaggerates differences between layers. The slab's free faces can set its gap. The melt's height is fixed by an assumed volume for each oxide, which the added thickness mostly repeats.", "note": "This is one small glass. Its step scatters from glass to glass by 0.6 to 1.2 V, depending on the layer, so only the mean of many is a prediction. A state's shares are as the DFT code divides it among the atoms, and another division would give other shares.", "zero_of_the_shifts": "The blank only adds HfO₂ to HfO₂, which should shift nothing, yet its vacuum step lies 0.26 ± 0.05 V from that of the stack with no layer, for an unknown cause. So the zero of these shifts is unsure by about that much, and those from the blank were mostly more negative than the measured ones.", "threshold_shift_of_all_cells_V": {"mean": -0.339, "standard_error": 0.061, "cells": 121, "mean_from_the_stack_with_no_layer": -0.083}, "r2SCAN": {"vacuum_step_hafnia_less_silica_eV": -1.433, "slab_gap_eV": 1.481, "highest_filled_state_shares": {"O": 0.95, "Si": 0.0, "Hf": 0.04, "Ce": 0.01, "In": 0.0}, "lowest_empty_state_shares": {"O": 0.04, "Si": 0.0, "Hf": 0.0, "Ce": 0.96, "In": 0.0}, "threshold_shift_V": -0.473, "largest_force_left_eV_per_angstrom": 0.78, "dopants": {"Ce": {"effective_coordination_number": 4.6, "oxygen_bond_angstrom": 2.209, "share_of_its_oxygens_on_Si": 0.33, "share_of_its_oxygens_on_Hf": 0.67}, "In": {"effective_coordination_number": 4.87, "oxygen_bond_angstrom": 2.134, "share_of_its_oxygens_on_Si": 0.22, "share_of_its_oxygens_on_Hf": 0.67}}, "Si_O_Si_bridges": 42, "oxygens_on_one_Si": 12, "O_O_bonds": 0}, "structure_from_the_learned_potentials": {"cell_angstrom": [10.5, 10.5, 29.0], "elements": "O O O O O Si O Si O O O O Si O Si O Si O Si O O O O Si O Si Si Si O Si O O O Si O Si Si O Si Si O O Si O O Si O Si O O O O O O O Si Si O O O O Si O O O O O O Si O O Si O Hf O O O O Hf Hf O O Hf O O Hf O O Hf O Hf O O O O O Hf O Hf O O O O O O O Hf O O O Hf Hf Hf O O Hf O Hf Hf O O O Hf Hf Hf O O O O O O Hf Hf Hf O O Hf O O O O O O Hf O O O Ce In O In O Ce O O In O O O In O Ce O Ce O O", "tags": "0001011101010110011000000001011011100000001011011100110001011111101111011222212112112211212122221211222212212112211212122211112221121112111112121111111111111111111111", "positions_angstrom": [[1.98, 3.914, 7.817], [7.871, 2.614, 7.934], [5.545, 5.747, 6.438], [5.097, 8.067, 10.369], [4.013, 0.08, 5.858], [1.355, 1.196, 12.237], [1.21, 7.218, 9.85], [3.247, 5.912, 13.253], [9.98, 6.447, 5.057], [9.064, 2.604, 13.032], [4.756, 4.007, 8.206], [4.501, 2.2, 12.552], [0.583, 4.335, 8.546], [7.083, 9.635, 9.643], [4.16, 0.641, 12.219], [0.914, 9.46, 8.796], [7.845, 2.907, 6.319], [2.06, 5.81, 12.073], [2.801, 1.172, 9.676], [8.814, 4.104, 5.798], [8.344, 1.584, 5.484], [6.611, 7.559, 8.116], [1.002, 4.284, 5.403], [5.262, 9.753, 6.474], [1.362, 9.98, 6.282], [8.335, 0.04, 6.006], [10.143, 5.045, 5.897], [0.599, 8.686, 10.185], [5.351, 8.254, 5.851], [8.16, 3.588, 12.108], [9.507, 8.904, 10.422], [2.798, 0.661, 8.11], [0.879, 7.665, 15.336], [8.371, 10.072, 10.462], [5.213, 3.962, 10.698], [9.176, 7.733, 5.695], [5.084, 4.227, 6.637], [10.095, 8.07, 6.992], [2.203, 3.553, 6.228], [0.196, 9.522, 7.347], [6.27, 3.27, 6.069], [4.989, 9.603, 8.062], [5.168, 3.621, 12.264], [9.394, 0.018, 7.261], [8.953, 0.938, 9.802], [4.039, 4.044, 9.603], [2.123, 1.965, 5.924], [1.882, 5.914, 10.452], [4.569, 4.894, 16.306], [3.276, 5.468, 9.799], [6.756, 10.362, 6.346], [8.835, 9.25, 5.077], [2.334, 5.362, 14.479], [2.663, 0.461, 12.902], [10.26, 2.956, 8.719], [2.582, 0.539, 6.511], [6.294, 7.138, 6.568], [3.96, 0.468, 10.59], [7.734, 7.048, 5.887], [5.885, 8.109, 14.873], [10.278, 7.504, 17.965], [8.557, 6.648, 13.039], [6.784, 9.561, 17.103], [3.093, 2.763, 9.799], [1.428, 1.026, 10.602], [10.331, 5.324, 7.499], [0.222, 4.929, 19.54], [0.769, 4.799, 10.072], [8.818, 2.436, 9.245], [8.261, 3.317, 10.514], [3.7, 4.014, 5.82], [5.879, 8.671, 9.119], [6.977, 1.063, 18.789], [1.893, 7.334, 22.416], [5.39, 0.651, 23.943], [0.142, 0.965, 22.117], [5.389, 3.458, 23.881], [0.003, 4.159, 15.407], [8.893, 2.084, 22.411], [6.495, 1.173, 16.829], [2.151, 3.594, 18.179], [1.89, 0.652, 23.938], [3.764, 1.494, 19.769], [0.363, 1.632, 17.604], [5.394, 8.711, 23.889], [5.393, 7.335, 22.42], [3.804, 8.216, 17.621], [2.055, 7.32, 20.257], [3.643, 10.0, 23.515], [1.321, 2.773, 12.572], [0.144, 10.002, 23.513], [4.628, 10.234, 19.845], [3.642, 0.966, 22.123], [8.893, 5.899, 23.941], [5.388, 5.898, 23.943], [7.146, 8.743, 21.938], [2.682, 4.466, 16.335], [0.142, 6.218, 22.121], [8.739, 0.56, 13.672], [7.463, 6.592, 17.35], [1.891, 5.898, 23.936], [3.642, 6.218, 22.121], [1.889, 3.458, 23.876], [7.142, 6.219, 22.128], [5.008, 0.719, 15.706], [3.636, 3.488, 21.926], [0.14, 4.747, 23.505], [5.367, 2.473, 20.312], [0.142, 8.738, 21.935], [8.072, 1.525, 15.541], [0.156, 2.905, 19.35], [3.638, 4.748, 23.507], [5.391, 2.084, 22.414], [9.069, 3.69, 18.135], [4.441, 5.325, 19.072], [7.144, 10.001, 23.519], [6.394, 3.224, 17.6], [1.891, 2.083, 22.407], [2.178, 1.125, 16.75], [1.895, 8.709, 23.884], [8.891, 3.46, 23.879], [0.137, 3.489, 21.922], [1.638, 7.996, 17.153], [5.91, 5.191, 17.742], [7.619, 8.047, 15.769], [3.744, 1.352, 17.867], [7.14, 3.492, 21.928], [7.142, 0.969, 22.129], [8.894, 8.71, 23.893], [0.166, 0.422, 13.112], [6.693, 3.548, 12.75], [7.14, 4.749, 23.512], [7.242, 2.976, 19.588], [3.697, 8.505, 19.637], [7.271, 4.992, 19.389], [8.897, 0.652, 23.94], [9.039, 5.946, 18.761], [1.86, 2.049, 20.274], [5.427, 7.718, 20.19], [8.921, 9.912, 19.672], [2.137, 6.092, 17.475], [3.651, 8.742, 21.933], [2.338, 2.607, 15.561], [8.893, 7.338, 22.421], [8.797, 5.069, 12.428], [1.741, 9.448, 18.729], [8.775, 9.402, 14.757], [7.045, 9.402, 19.58], [4.546, 9.253, 15.933], [9.0, 2.256, 20.295], [9.498, 2.73, 16.391], [8.245, 6.527, 14.623], [1.121, 8.644, 13.613], [2.353, 9.769, 15.892], [4.446, 4.876, 12.993], [5.518, 8.155, 12.416], [8.904, 7.236, 20.25], [10.114, 7.127, 12.887], [7.99, 10.443, 12.003], [0.073, 8.701, 19.777], [5.176, 10.116, 12.856], [0.394, 4.424, 13.434], [3.634, 7.463, 13.315], [2.508, 5.153, 19.651], [7.379, 7.342, 12.235], [1.385, 9.024, 11.549]]}, "structure_after_r2SCAN": {"cell_angstrom": [10.5, 10.5, 29.0], "elements": "O O O O O Si O Si O O O O Si O Si O Si O Si O O O O Si O Si Si Si O Si O O O Si O Si Si O Si Si O O Si O O Si O Si O O O O O O O Si Si O O O O Si O O O O O O Si O O Si O Hf O O O O Hf Hf O O Hf O O Hf O O Hf O Hf O O O O O Hf O Hf O O O O O O O Hf O O O Hf Hf Hf O O Hf O Hf Hf O O O Hf Hf Hf O O O O O O Hf Hf Hf O O Hf O O O O O O Hf O O O Ce In O In O Ce O O In O O O In O Ce O Ce O O", "tags": "0001011101010110011000000001011011100000001011011100110001011111101111011222212112112211212122221211222212212112211212122211112221121112111112121111111111111111111111", "positions_angstrom": [[1.98, 3.914, 7.817], [7.871, 2.614, 7.934], [5.545, 5.747, 6.438], [5.092, 8.101, 10.338], [4.013, 0.08, 5.858], [1.338, 1.49, 12.152], [1.323, 7.252, 9.862], [3.431, 5.812, 13.234], [9.98, 6.447, 5.057], [9.081, 2.594, 13.035], [4.756, 4.007, 8.206], [4.906, 2.026, 12.534], [0.583, 4.335, 8.546], [7.141, 9.598, 9.592], [4.122, 0.63, 12.196], [0.914, 9.46, 8.796], [7.845, 2.907, 6.319], [2.196, 5.967, 12.104], [2.812, 1.195, 9.659], [8.814, 4.104, 5.798], [8.344, 1.584, 5.484], [6.611, 7.559, 8.116], [1.002, 4.284, 5.403], [5.262, 9.753, 6.474], [1.362, 9.98, 6.282], [8.335, 0.04, 6.006], [10.143, 5.045, 5.897], [0.688, 8.709, 10.201], [5.351, 8.254, 5.851], [8.284, 3.58, 12.049], [9.595, 8.945, 10.497], [2.798, 0.661, 8.11], [1.152, 7.116, 14.794], [8.4, 10.056, 10.442], [5.379, 3.789, 10.605], [9.176, 7.733, 5.695], [5.084, 4.227, 6.637], [10.095, 8.07, 6.992], [2.203, 3.553, 6.228], [0.196, 9.522, 7.347], [6.27, 3.27, 6.069], [4.989, 9.603, 8.062], [5.359, 3.528, 12.181], [9.394, 0.018, 7.261], [8.991, 0.906, 9.781], [4.124, 4.015, 9.628], [2.123, 1.965, 5.924], [1.98, 5.935, 10.465], [4.838, 4.513, 15.937], [3.401, 5.445, 9.904], [6.756, 10.362, 6.346], [8.835, 9.25, 5.077], [2.599, 5.036, 14.381], [2.652, 0.848, 12.865], [10.26, 2.956, 8.719], [2.582, 0.539, 6.511], [6.294, 7.138, 6.568], [3.947, 0.448, 10.578], [7.734, 7.048, 5.887], [6.34, 8.187, 14.533], [10.449, 7.196, 17.48], [8.705, 6.622, 12.658], [7.401, 9.41, 16.901], [3.14, 2.772, 9.824], [1.416, 1.153, 10.546], [10.331, 5.324, 7.499], [0.568, 4.738, 19.131], [0.858, 4.84, 10.053], [8.832, 2.398, 9.216], [8.252, 3.233, 10.485], [3.7, 4.014, 5.82], [5.896, 8.679, 9.09], [7.077, 0.882, 18.598], [2.04, 7.197, 22.037], [5.537, 0.514, 23.564], [0.289, 0.828, 21.738], [5.536, 3.322, 23.502], [0.067, 4.356, 15.431], [9.04, 1.947, 22.032], [6.807, 0.919, 16.615], [3.115, 3.329, 18.153], [2.037, 0.515, 23.56], [3.817, 1.534, 19.227], [0.447, 1.545, 17.576], [5.541, 8.575, 23.51], [5.541, 7.198, 22.041], [3.888, 8.102, 17.054], [2.227, 7.29, 19.797], [3.79, 9.863, 23.136], [1.177, 3.062, 12.483], [0.291, 9.865, 23.134], [4.594, 10.167, 19.367], [3.789, 0.829, 21.744], [9.04, 5.762, 23.562], [5.535, 5.761, 23.564], [7.294, 8.606, 21.559], [2.987, 4.031, 16.155], [0.289, 6.081, 21.742], [8.82, 0.607, 13.533], [7.705, 6.378, 16.918], [2.038, 5.761, 23.558], [3.789, 6.082, 21.742], [2.036, 3.322, 23.497], [7.289, 6.082, 21.749], [5.415, 0.356, 15.492], [3.783, 3.351, 21.547], [0.287, 4.611, 23.126], [5.463, 2.386, 19.935], [0.289, 8.602, 21.556], [8.387, 1.394, 15.422], [0.222, 2.743, 19.279], [3.786, 4.611, 23.128], [5.538, 1.947, 22.035], [9.193, 3.579, 17.938], [4.686, 5.585, 18.593], [7.291, 9.864, 23.14], [6.569, 3.025, 17.313], [2.038, 1.946, 22.028], [1.999, 0.592, 16.564], [2.043, 8.573, 23.506], [9.038, 3.323, 23.501], [0.284, 3.352, 21.544], [1.807, 7.573, 16.635], [6.155, 5.039, 17.339], [7.97, 7.976, 15.529], [3.645, 0.914, 17.379], [7.288, 3.356, 21.549], [7.29, 0.832, 21.75], [9.041, 8.574, 23.514], [0.188, 0.549, 12.897], [6.845, 3.716, 12.747], [7.288, 4.612, 23.133], [7.324, 2.865, 19.276], [3.94, 8.382, 19.114], [7.39, 4.895, 19.03], [9.044, 0.516, 23.561], [9.248, 5.712, 18.361], [1.955, 1.832, 19.938], [5.632, 7.691, 19.791], [9.206, 9.777, 19.401], [2.342, 5.7, 17.146], [3.798, 8.605, 21.554], [2.068, 2.298, 15.533], [9.041, 7.201, 22.042], [8.988, 5.046, 12.156], [1.673, 9.29, 17.97], [9.268, 9.321, 14.488], [7.305, 9.3, 19.295], [4.494, 9.071, 15.079], [9.052, 2.086, 19.989], [9.808, 2.665, 16.197], [8.603, 6.49, 14.265], [0.884, 8.735, 13.472], [2.27, 9.474, 15.283], [4.531, 4.77, 12.772], [5.665, 8.084, 12.306], [9.117, 7.048, 19.841], [10.249, 7.12, 12.43], [7.903, 10.401, 11.968], [0.264, 8.474, 19.321], [4.78, 9.862, 12.926], [0.464, 4.838, 13.531], [3.997, 7.281, 13.526], [2.858, 5.054, 19.371], [7.508, 7.304, 11.898], [1.555, 9.116, 11.503]]}, "run_times": ["melt and quench of 2 cells with the learned potential PET-MAD, 64 runs (166 atoms): 2,064 to 6,425 s each on 4 vCPUs (AMD EPYC, Intel Xeon).", "r²SCAN relaxation, 127 runs (166 atoms): 439 to 4,465 s each on 16 vCPUs (AMD EPYC, Intel Xeon).", "HSE06 single point, 4 runs (166 atoms): 802 to 1,595 s each on 16 vCPUs (AMD EPYC, Intel Xeon).", "r²SCAN relaxation, with no result as it passed its time limit: 21,604 s on 16 vCPUs (AMD EPYC)."]}